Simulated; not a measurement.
{"formula": "Cu2InAlSe3S", "space_group": "P1", "property": "surface energy and band edges", "of": {"face": "(0 1 -1)", "terminations": ["Cu, with S at 0.69 Å beneath it as cut", "Se, with In at 0.64 Å beneath it as cut"]}, "method": {"name": "r²SCAN on a slab, with HSE06 for the band edges that are marked so", "program": "dft", "known_error": "In our tests on ten faces, ionisation energies were on average 0.4 eV off in HSE06 and 0.8 in r²SCAN, and up to 1.1 and 1.7 too low (MgO), and seven faces' affinities 0.3 and 0.4 eV off on average, and up to 0.9 and 1.2; the surface energy is untested."}, "notes": ["The cut breaks 8.5 Cu–Se (2.43 to 2.46 Å) and 2.8 In–S (2.51 Å) bonds per nm², for the two new faces together.", "The slab's two sides differ, so its energy and stress are their means, and any pair of numbers is in the order of the terminations.", "The slab is bare and stoichiometric. A learned potential (PET-OMat) chose its cut and starting positions, from which r²SCAN relaxed it, with its middle held. A reconstruction may have been missed.", "The remaining notes are on the crystal's structure and ground state.", "r²SCAN puts Cu's and Ag's filled d levels too high, so such a compound's gap is typically 0.6 to 1.1 eV too narrow, and can close."], "caution": "Some of these results are doubtful; see the notes after them.", "values": {"mean_surface_energy_J_per_m2": 0.44, "ionisation_energy_eV": [5.18, 5.27], "electron_affinity_eV": [4.38, 4.47], "ionisation_energy_hse06_eV": [5.79, 5.85], "electron_affinity_hse06_eV": [4.2, 4.26], "mean_tensile_surface_stress_averaged_over_directions_N_per_m": -0.1, "outer_atoms_move_out_from_slab_middle_A": [{"Cu": -0.94}, {"Se": 0.03}]}, "structure": {"cell": {"a": 5.62, "b": 5.626, "c": 6.855, "alpha": 113.94, "beta": 113.94, "gamma": 90.16}, "sites": [["Cu", "1a", 0, 0, 0], ["Cu", "1a", 0.2374, 0.7029, 0.472], ["In", "1a", 0.7251, 0.2295, 0.4848], ["Al", "1a", 0.4758, 0.473, 0.9921], ["Se", "1a", 0.1289, 0.624, 0.7517], ["Se", "1a", 0.5946, 0.0918, 0.7514], ["Se", "1a", 0.8626, 0.8275, 0.2236], ["S", "1a", 0.3441, 0.3604, 0.2231]], "relaxed_in": "r²SCAN", "starting_structure": "a calculated one from the Open Quantum Materials Database", "slab": {"atoms": 32, "thickness_A": 20.1, "surface_cell": {"a": 5.62, "b": 6.88, "gamma": 66.0}}}, "ground_state": {"method": "r²SCAN", "program": "dft", "energy_above_hull_meV_per_atom": 24, "magnetic_order": "none"}, "notes_on_the_results": {"notes": ["Relaxing moves Cu atoms by up to 1.1 Å, so the values are of a face that has rearranged, and may no longer end as it was cut.", "Another cut of this face gives 0.51 J/m², as the mean of its two sides."]}, "run_times": {"this_property": ["The learned potential PET-OMat, first guess at the structure, which DFT may not use (8 atoms): 10 s on 4 vCPUs (AMD EPYC).", "The learned potential PET-OMat, screening and relaxations of candidate slabs, 3 runs (at most 128 atoms): from 44 s (1 face) to 3.6 min (13 faces) on 16 vCPUs (AMD EPYC), summing to 5.2 min.", "r²SCAN single point, 12 runs (25 k-points, cell with vacuum): from 19 s to 51 s (both of those: 24 atoms) on 16 vCPUs, summing to 8.0 min.", "r²SCAN single point, 7 runs: from 16 s (8 atoms, 175 k-points) to 21 s (24 atoms, 9 k-points, cell with vacuum) on 4 vCPUs (AMD EPYC), summing to 2.1 min.", "r²SCAN relaxation in a fixed cell, 8 runs (16 k-points, cell with vacuum, 5 steps): from 35 s (24 atoms) to 71 s (32 atoms) on 16 vCPUs (Intel Xeon), summing to 6.5 min.", "r²SCAN single point with band energies, 4 runs (32 atoms, 25 k-points, bands at 29 k-points, cell with vacuum): 62 s to 4.2 min each on 16 vCPUs (Intel Xeon), summing to 8.4 min.", "r²SCAN single point with band energies, 2 runs (8 atoms, bands at 1 k-point): 20 s (100 k-points) and 24 s (5×5×5 k-mesh) on 4 vCPUs (Intel Xeon).", "HSE06 single point (8 atoms, 100 k-points): 23 s on 16 vCPUs (AMD EPYC).", "HSE06 single point, 4 runs (24 atoms, 9 k-points, cell with vacuum): 59 s to 2.0 min each on 16 vCPUs (Intel Xeon), summing to 6.1 min.", "Together these used 9.4 vCPU-hours.", "These runs were for 4 cuts of its faces together."]}}